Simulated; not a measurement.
{"title": "SiCl₂(g) + Cl* → SiCl₃*, at a surface Si atom on Cl-covered Si(001)-2×1", "sort": "insertion in a surface bond", "process": "epitaxy on Si from the vapour, or its doping, pretreatment or contamination", "equation": "SiCl₂(g) + Cl* → SiCl₃*", "surface": "Cl-covered Si(001)-2×1: rows of dimers, eight to a cell. Each dangling bond bears Cl. The site is a surface Si atom. In the equation, * marks a group on the surface.", "molecules": ["dichlorosilylene"], "series": [{"series": "insertion in a surface bond, as the reaction changes (crystal: Si; face: (001)-2×1; cover of the other sites: Cl; at a surface Si atom)", "what_changes": "the reaction", "here": "SiCl₂(g) + Cl* → SiCl₃*"}, {"series": "insertion in a surface bond, as the crystal changes (reaction: SiCl₂(g) + Cl* → SiCl₃*; face: (001)-2×1; cover of the other sites: Cl)", "what_changes": "the crystal", "here": "Si, at a surface Si atom"}, {"series": "insertion in a surface bond, as the crystal changes (reaction: SiCl₂(g) + Cl* → SiCl₃*; face: (001)-2×1; cover of the other sites: Cl; strain: that of growth on Si; at a surface Si atom)", "what_changes": "the crystal", "here": "Si"}, {"series": "insertion in a surface bond, as the face changes (reaction: SiCl₂(g) + Cl* → SiCl₃*; crystal: Si; cover of the other sites: Cl)", "what_changes": "the face", "here": "(001)-2×1, at a surface Si atom"}, {"series": "insertion in a surface bond, as the site's atoms change (reaction: SiCl₂(g) + Cl* → SiCl₃*; crystal: Si; face: (001)-2×1; cover of the other sites: Cl)", "what_changes": "the site's atoms", "here": "at a surface Si atom"}, {"series": "insertion in a surface bond, as the strain changes (reaction: SiCl₂(g) + Cl* → SiCl₃*; crystal: Si; face: (001)-2×1; cover of the other sites: Cl; at a surface Si atom)", "what_changes": "the strain", "here": "none"}, {"series": "insertion in a surface bond, as a guest atom changes (reaction: SiCl₂(g) + Cl* → SiCl₃*; crystal: Si; face: (001)-2×1; cover of the other sites: Cl; at a surface Si atom)", "what_changes": "a guest atom", "here": "none"}], "method": {"slab": "The slab has 7 atomic layers, and was built at the bulk's r²SCAN+rVV10 lattice constants. Its lowest two layers are held, as is the underside's ending of H. The top's reconstruction and cover were chosen, and weren't tested against others. For this record DFT relaxed all but the 64 held atoms of the slab's 160 (Si₁₁₂H₃₂Cl₁₆), in a periodic cell of 15.37 by 15.37 Å at 90° (2.36 nm²) that is 27.5 Å high.", "dft": "Plane-wave PAW DFT in our DFT code, with a cutoff of 510 eV (around which the plane waves fade out), the single k-point (0.25, 0.25), Gaussian smearing of 0.02 eV and a dipole correction. Each gas is one molecule in a box, at the same cutoff. Structures were converged on r²SCAN+rVV10's own forces, to 0.03 eV/Å unless a doubt says otherwise, by our optimiser, in which a learned potential only chooses the next point. Each energy is then a single point with a search for lower electronic states, magnetic ones included. The values in HSE06-D3(BJ), rev-vdW-DF2, RPBE and ωB97M-V are such single points on r²SCAN+rVV10's structures, and not those methods' own minima or saddles. RPBE has no dispersion term, so can put a state that dispersion binds, as it does a large adsorbed molecule, far too high.", "search": "Paths were searched with the potential PET-MAD (PET-MAD-S 1.6, learned from r²SCAN without spin), with D3(BJ) added. From 1 choice of reacting atoms it relaxed 96 poses with the bonds half made, tried to climb from 2 of them to saddles, and drove the bonds from 10 other starts, and found 10 paths, repeats included. One of the lowest paths was then tried in DFT. Each saddle has a negative curvature in DFT, and was followed down on both sides. A lower path, or another reaction altogether, may exist. Any barrier between the gas and the path's start wasn't searched for in DFT.", "clusters": "A value “on a cluster” is the slab's in ωB97M-V, plus the named method's less ωB97M-V's on H9Cl3Si5, which is cut from each structure around the reacting atoms, with H on its 9 cut bonds. A gas is its own cluster. Those runs are our DFT code's, all-electron and scalar-relativistic, with the functionals in x2c-TZVPPall with added diffuse functions, and with no counterpoise correction. CCSD(T) is on restricted Hartree–Fock orbitals, with a frozen core and frozen natural orbitals, in x2c-TZVPPall, and MP2 adds the step to x2c-QZVPPall with diffuse functions, without extrapolating. Whatever the cluster leaves out, such as most of a molecule's binding by dispersion, stays the hybrid's. As a test of the cut, the change from r²SCAN+rVV10 to ωB97M-V in the barrier differs by 0.00 eV between cluster and slab, or 1% of that value.", "zero_point_terms": "They are harmonic, from the vibrations of 8 atoms at and around the reacting bonds, with all the others held. Each is for r²SCAN+rVV10's own states, and needn't suit a method whose value is between others.", "warnings": "The optimiser's points go through the program's interface for dynamics, which can warn of a trajectory's energy whenever the search jumps to an unrelated structure. A real change of electronic state at a given structure shows against its single point, and is then listed as a doubt."}, "known_errors": ["This sort of step hasn't been checked against measurements. Where 17 of our saddles' energies from the gas were set against experiments, mostly for small molecules on silicon and metals, r²SCAN+rVV10 was off by 0.38 eV on average (70% of their mean size), and too low in 16. On the same structures the error was 0.30 eV (55%) in rev-vdW-DF2, 0.28 eV (51%) in RPBE.", "In 94 random steps of this kind, a second search with two to four times the tries found a path more than 0.1 eV lower, or one with no barrier, in 6, where barriers averaged 1.0 eV. Six slower ones hadn't ended, and neither search can find a mechanism that wasn't among its routes.", "On our structures, mostly of non-metals, VASP's single points repeated 133 of r²SCAN+rVV10's barriers to 0.008 eV on average (1% of their mean size), and 159 reaction energies to 0.012 eV (1%). A finer k-mesh moved such values by under 0.01 eV on average (under 1%), and by 0.17 eV at most.", "Energies are electronic ones, extrapolated to no smearing, with no zero-point, thermal or entropy terms and no spin–orbit coupling. They hold for this slab and coverage, and the slab's size wasn't varied for this case."], "reacting_bonds": {"site_and_mechanism": "the Si atom enters the Si–Cl bond", "bonds_to_form": ["Si161–Si11", "Si161–Cl159"], "bonds_to_break": ["Si11–Cl159"]}, "outcome": "One saddle was found on the path.", "values": [{"quantity": "barrier", "definition": "The energy of the saddle less that of the path's start.", "eV": {"r²SCAN+rVV10": 0.31, "CCSD(T) on a cluster": 0.54, "HSE06-D3(BJ)": 0.33, "rev-vdW-DF2": 0.37, "RPBE": 0.85, "ωB97M-V": 0.53}, "agreement": "The slab's 4 methods with dispersion span 0.22 eV, or 71% of r²SCAN+rVV10's value.", "zero_point_term_to_add_eV": {"r²SCAN+rVV10": 0.0}}, {"quantity": "saddle's energy from the gas", "definition": "The energy of the saddle less that of the reactants apart. It's negative where the saddle lies below the gas's level.", "eV": {"r²SCAN+rVV10": 0.03, "CCSD(T) on a cluster": 0.25, "HSE06-D3(BJ)": -0.04, "rev-vdW-DF2": 0.11, "RPBE": 1.0, "ωB97M-V": 0.21}, "agreement": "The slab's 4 methods with dispersion disagree on the sign, and span 0.25 eV.", "zero_point_term_to_add_eV": {"r²SCAN+rVV10": 0.02}}, {"quantity": "reverse barrier", "definition": "The energy of the saddle less that of the path's end.", "eV": {"r²SCAN+rVV10": 1.7, "CCSD(T) on a cluster": 1.88, "HSE06-D3(BJ)": 1.71, "rev-vdW-DF2": 1.42, "RPBE": 1.27, "ωB97M-V": 1.72}, "agreement": "The slab's 4 methods with dispersion span 0.30 eV, or 18% of r²SCAN+rVV10's value.", "zero_point_term_to_add_eV": {"r²SCAN+rVV10": -0.05}}, {"quantity": "largest rise", "definition": "Each method's own largest rise from one state to a later one, between the reactants and the products, among the states that it calculated. In r²SCAN+rVV10 it's from the path's start to the saddle.", "eV": {"r²SCAN+rVV10": 0.31, "CCSD(T) on a cluster": 0.54, "HSE06-D3(BJ)": 0.33, "rev-vdW-DF2": 0.37, "RPBE": 1.0, "ωB97M-V": 0.53}, "agreement": "The slab's 4 methods with dispersion span 0.22 eV, or 71% of r²SCAN+rVV10's value.", "zero_point_term_to_add_eV": {"r²SCAN+rVV10": 0.0}}, {"quantity": "adsorption energy", "definition": "The energy of the path's start less that of the reactants apart. It's negative where the gas binds, before it reacts. Only places near the reacting sites were searched.", "eV": {"r²SCAN+rVV10": -0.28, "CCSD(T) on a cluster": -0.29, "HSE06-D3(BJ)": -0.37, "rev-vdW-DF2": -0.26, "RPBE": 0.15, "ωB97M-V": -0.31}, "agreement": "The slab's 4 methods with dispersion agree on the sign, and span 0.11 eV, or 39% of r²SCAN+rVV10's value. RPBE, without dispersion, has the opposite sign to r²SCAN+rVV10.", "zero_point_term_to_add_eV": {"r²SCAN+rVV10": 0.01}}, {"quantity": "reaction energy", "definition": "The energy of the path's end less that of the reactants apart. It's negative where the step releases energy. The product is the minimum in which this path ends, and may not be the lowest.", "eV": {"r²SCAN+rVV10": -1.67, "CCSD(T) on a cluster": -1.63, "HSE06-D3(BJ)": -1.75, "rev-vdW-DF2": -1.31, "RPBE": -0.27, "ωB97M-V": -1.5}, "agreement": "The slab's 4 methods with dispersion agree on the sign, and span 0.44 eV, or 26% of r²SCAN+rVV10's value. RPBE, without dispersion, has the same sign as r²SCAN+rVV10.", "zero_point_term_to_add_eV": {"r²SCAN+rVV10": 0.07}}], "rate_constants": {"about": "log₁₀ of rates in s⁻¹ over one saddle at one site, by harmonic transition-state theory. Each takes its method's energies, and r²SCAN+rVV10's quantum vibrations of the atoms that the zero-point terms cover, with those under 50 cm⁻¹ raised to that. The spread is that of the methods with dispersion. It isn't the whole error, since tunnelling, other paths, anharmonic motion and the other atoms' entropy are left out. None is given where a barrier is too low for the theory, or from a molecule that the method binds by under 3kT. They haven't been checked against measurements, and aren't rates of growth or etching.", "tables": [{"of": "From the gas over the saddle. It's for a free site and an ideal gas at 1 Torr, and holds while adsorbed molecules mostly desorb again. None is given where they would mostly fill the site.", "rates": [{"celsius": 400, "log10_per_second": {"r²SCAN+rVV10": 0.2, "CCSD(T) on a cluster": -1.4, "HSE06-D3(BJ)": 0.8, "rev-vdW-DF2": -0.4, "RPBE": -7.0, "ωB97M-V": -1.1}, "spread_in_decades": 2.2}, {"celsius": 600, "log10_per_second": {"r²SCAN+rVV10": 0.5, "CCSD(T) on a cluster": -0.8, "HSE06-D3(BJ)": 0.9, "rev-vdW-DF2": 0.0, "RPBE": -5.1, "ωB97M-V": -0.6}, "spread_in_decades": 1.7}, {"celsius": 800, "log10_per_second": {"r²SCAN+rVV10": 0.7, "CCSD(T) on a cluster": -0.3, "HSE06-D3(BJ)": 1.0, "rev-vdW-DF2": 0.3, "RPBE": -3.8, "ωB97M-V": -0.1}, "spread_in_decades": 1.3}, {"celsius": 1000, "log10_per_second": {"r²SCAN+rVV10": 0.9, "CCSD(T) on a cluster": 0.0, "HSE06-D3(BJ)": 1.2, "rev-vdW-DF2": 0.6, "RPBE": -2.9, "ωB97M-V": 0.2}, "spread_in_decades": 1.2}]}, {"of": "From the path's start over the saddle. The molecule can desorb instead, so this doesn't rank gases by how readily they react.", "rates": [{"celsius": 400, "log10_per_second": {"r²SCAN+rVV10": 9.1, "CCSD(T) on a cluster": 7.4, "HSE06-D3(BJ)": 9.0, "rev-vdW-DF2": 8.7, "RPBE": null, "ωB97M-V": 7.5}, "spread_in_decades": 1.7}, {"celsius": 600, "log10_per_second": {"r²SCAN+rVV10": 9.6, "CCSD(T) on a cluster": 8.3, "HSE06-D3(BJ)": 9.5, "rev-vdW-DF2": 9.3, "RPBE": null, "ωB97M-V": 8.4}, "spread_in_decades": 1.3}, {"celsius": 800, "log10_per_second": {"r²SCAN+rVV10": null, "CCSD(T) on a cluster": 8.9, "HSE06-D3(BJ)": 9.9, "rev-vdW-DF2": null, "RPBE": null, "ωB97M-V": 9.0}}, {"celsius": 1000, "log10_per_second": {"r²SCAN+rVV10": null, "CCSD(T) on a cluster": null, "HSE06-D3(BJ)": 10.1, "rev-vdW-DF2": null, "RPBE": null, "ωB97M-V": null}}]}, {"of": "Backwards from the path's end over the saddle.", "rates": [{"celsius": 400, "log10_per_second": {"r²SCAN+rVV10": 1.0, "CCSD(T) on a cluster": -0.3, "HSE06-D3(BJ)": 0.9, "rev-vdW-DF2": 3.1, "RPBE": 4.3, "ωB97M-V": 0.9}, "spread_in_decades": 3.4}, {"celsius": 600, "log10_per_second": {"r²SCAN+rVV10": 3.9, "CCSD(T) on a cluster": 2.9, "HSE06-D3(BJ)": 3.9, "rev-vdW-DF2": 5.5, "RPBE": 6.4, "ωB97M-V": 3.8}, "spread_in_decades": 2.6}, {"celsius": 800, "log10_per_second": {"r²SCAN+rVV10": 5.7, "CCSD(T) on a cluster": 4.9, "HSE06-D3(BJ)": 5.7, "rev-vdW-DF2": 7.0, "RPBE": 7.8, "ωB97M-V": 5.7}, "spread_in_decades": 2.1}, {"celsius": 1000, "log10_per_second": {"r²SCAN+rVV10": 7.0, "CCSD(T) on a cluster": 6.3, "HSE06-D3(BJ)": 7.0, "rev-vdW-DF2": 8.1, "RPBE": 8.7, "ωB97M-V": 6.9}, "spread_in_decades": 1.8}]}]}, "states": {"about": "All of these are r²SCAN+rVV10's, unless a key names another method. An atom's number is its place in the cell, and a bonded neighbour is any atom within about 1.3 times the sum of the covalent radii, which at a saddle can be a mere contact. Energies count from the surface before the step, with any arriving gas far away. An imaginary wavenumber is from DFT's curvature along a direction that the optimiser's model gave, so its size is a lower limit. Bader's charges are left out where their basins were doubtful, and on a slab with covalent bonds between like atoms, where their signs can mislead. Löwdin's are on another scale, and are too positive by the electrons that their orbitals miss, as their mean shows. A slab's gap and edges are those of the whole thin slab at its k-points, surface states and underside included, so they aren't the material's own. Those points omit Γ, so they can overstate even the slab's gap, and serve only to compare states. Where a molecule has no bound empty level, its LUMO is a state of its box. The dipole is the whole cell's, and is positive where its positive end is on top.", "in_order": [{"state": "the surface before the step", "is": "a minimum", "lengths_Å": {"Si11–Cl159": 2.06}, "bonded_neighbours_Å": {"Si11": "Cl159 2.06, Si23 2.36, Si27 2.36, Si12 2.42", "Cl159": "Si11 2.06"}, "loewdin_charges_e": {"Si11": 0.37, "Cl159": -0.2, "mean of all atoms": 0.04}, "gap_eV": {"r²SCAN+rVV10": 1.84, "HSE06-D3(BJ)": 2.3}, "band_edges_from_the_vacuum_eV": {"r²SCAN+rVV10": {"highest_filled": -6.37, "lowest_empty": -4.54}, "HSE06-D3(BJ)": {"highest_filled": -6.71, "lowest_empty": -4.41}}, "dipole_e_Å": -1.19}, {"state": "the arriving gas", "is": "a molecule of SiCl₂", "bonded_neighbours_Å": {"Si161": "Cl162 2.08, Cl163 2.08"}, "loewdin_charges_e": {"Si161": 0.6, "mean of all atoms": 0.06}, "homo_lumo_gap_eV": {"r²SCAN+rVV10": 3.3, "HSE06-D3(BJ)": 4.12}}, {"state": "the path's start", "is": "a minimum", "energy_eV": -0.28, "lengths_Å": {"Si161–Si11": 4.68, "Si161–Cl159": 3.2, "Si11–Cl159": 2.07}, "bonded_neighbours_Å": {"Si11": "Cl159 2.07, Si27 2.35, Si23 2.35, Si12 2.42", "Cl159": "Si11 2.07", "Si161": "Cl163 2.09, Cl162 2.09"}, "loewdin_charges_e": {"Si11": 0.36, "Cl159": -0.17, "Si161": 0.55, "mean of all atoms": 0.04}, "gap_eV": {"r²SCAN+rVV10": 1.82, "HSE06-D3(BJ)": 2.3}, "dipole_e_Å": -1.41}, {"state": "the saddle", "is": "a saddle", "energy_eV": 0.03, "lengths_Å": {"Si161–Si11": 2.74, "Si161–Cl159": 2.48, "Si11–Cl159": 2.23}, "angles_deg": {"Cl159–Si11–Si161": 59, "Si11–Cl159–Si161": 71}, "imaginary_wavenumber_per_cm": 93, "bonded_neighbours_Å": {"Si11": "Cl159 2.23, Si27 2.36, Si23 2.39, Si12 2.46", "Cl159": "Si11 2.23, Si161 2.48", "Si161": "Cl162 2.07, Cl163 2.07, Cl159 2.48"}, "loewdin_charges_e": {"Si11": 0.27, "Cl159": -0.14, "Si161": 0.6, "mean of all atoms": 0.04}, "gap_eV": {"r²SCAN+rVV10": 1.77, "HSE06-D3(BJ)": 2.23}, "dipole_e_Å": -1.22}, {"state": "the path's end", "is": "a minimum", "energy_eV": -1.67, "lengths_Å": {"Si161–Si11": 2.35, "Si161–Cl159": 2.05, "Si11–Cl159": 3.47}, "bonded_neighbours_Å": {"Si11": "Si161 2.35, Si27 2.37, Si23 2.37, Si12 2.42", "Cl159": "Si161 2.05", "Si161": "Cl162 2.03, Cl163 2.03, Cl159 2.05, Si11 2.35"}, "loewdin_charges_e": {"Si11": -0.04, "Cl159": -0.2, "Si161": 0.93, "mean of all atoms": 0.04}, "gap_eV": {"r²SCAN+rVV10": 1.84, "HSE06-D3(BJ)": 2.31}, "dipole_e_Å": -1.14}]}, "structures": {"about": "Positions in Å of the reacting groups and the atoms that hold them, with the vacuum along +z. The slab is periodic in its plane, so two bonded atoms may be printed a cell apart. The minima and saddles are r²SCAN+rVV10's.", "the path's start": "Si11 8.40 7.69 14.96; Si12 10.82 7.68 14.98; Si23 7.78 5.76 13.76; Si27 7.78 9.61 13.76; Cl159 7.65 7.66 16.89; Si161 9.08 9.09 19.37; Cl162 7.12 9.45 20.00; Cl163 9.41 7.18 20.15", "the saddle": "Si11 8.40 7.72 15.07; Si12 10.86 7.67 14.97; Si23 7.82 5.81 13.77; Si27 7.79 9.61 13.79; Cl159 6.75 7.37 16.52; Si161 8.72 8.26 17.74; Cl162 7.76 9.23 19.29; Cl163 9.27 6.46 18.60", "the path's end": "Si11 8.44 7.70 15.05; Si12 10.85 7.70 14.98; Si23 7.80 5.76 13.84; Si27 7.78 9.61 13.83; Cl159 5.99 6.02 16.84; Si161 7.52 7.34 17.19; Cl162 6.70 8.92 18.16; Cl163 8.87 6.46 18.43"}, "run_times": ["relaxations with the learned potential PET-MAD and D3(BJ) (160 atoms): 26 s on 8 vCPUs (AMD EPYC).", "search for the step's paths with the learned potential PET-MAD and D3(BJ) (163 atoms): 3,063 s on 16 vCPUs (AMD EPYC).", "r²SCAN+rVV10 relaxation in our DFT code, with the learned potential PET-MAD choosing the steps, 2 runs (160 to 163 atoms): 49 to 96 s each on 16 vCPUs (AMD EPYC).", "r²SCAN+rVV10 single point in our DFT code, with a search for lower electronic states, 5 runs (160 to 163 atoms): 121 to 257 s each on 16 vCPUs (AMD EPYC).", "r²SCAN+rVV10 relaxation of a molecule in our DFT code, with the learned potential PET-MAD choosing the steps (3 atoms): 15 s on 8 vCPUs (AMD EPYC).", "r²SCAN+rVV10 single point of a molecule in our DFT code, with a search for lower electronic states (3 atoms): 24 s on 8 vCPUs (AMD EPYC).", "r²SCAN+rVV10 search for saddles and their ends in our DFT code, with the learned potential PET-MAD choosing the steps (163 atoms): 555 s on 16 vCPUs (AMD EPYC).", "rev-vdW-DF2 single point of a molecule in our DFT code, with a search for lower electronic states (3 atoms): 11 s on 8 vCPUs (AMD EPYC).", "RPBE single point of a molecule in our DFT code, with a search for lower electronic states (3 atoms): 6 s on 8 vCPUs (AMD EPYC).", "HSE06-D3(BJ) single point of a molecule in our DFT code, with a search for lower electronic states (3 atoms): 16 s on 8 vCPUs (AMD EPYC).", "ωB97M-V single point of a molecule in our DFT code, with a search for lower electronic states (3 atoms): 31 s on 8 vCPUs (AMD EPYC).", "rev-vdW-DF2 single point in our DFT code, with a search for lower electronic states (160 atoms): 108 s on 16 vCPUs (AMD EPYC).", "RPBE single point in our DFT code, with a search for lower electronic states (160 atoms): 100 s on 16 vCPUs (AMD EPYC).", "HSE06-D3(BJ) single point in our DFT code, with a search for lower electronic states (160 atoms): 22 s on one H200.", "ωB97M-V single point in our DFT code, with a search for lower electronic states (160 atoms): 75 s on one H200.", "rev-vdW-DF2 single points on 3 structures in our DFT code, with a search for lower electronic states (163 atoms): 359 s on 16 vCPUs (AMD EPYC).", "RPBE single points on 3 structures in our DFT code, with a search for lower electronic states (163 atoms): 305 s on 16 vCPUs (AMD EPYC).", "HSE06-D3(BJ) single points on 3 structures in our DFT code, with a search for lower electronic states (163 atoms): 62 s on one H200.", "ωB97M-V single points on 3 structures in our DFT code, with a search for lower electronic states (163 atoms): 219 s on one H200.", "r²SCAN+rVV10 force constants by finite differences in our DFT code, 4 runs (160 to 163 atoms): 530 to 807 s each on 16 vCPUs (AMD EPYC).", "r²SCAN+rVV10 force constants by finite differences in our DFT code (3 atoms): 42 s on 8 vCPUs (AMD EPYC).", "single points of a molecule or a capped cluster in HSE06-D3(BJ), ωB97M-V, r²SCAN+rVV10, in a triple-zeta basis, in our DFT code, 5 runs (3 to 17 atoms): 6 to 20 s each on 8 vCPUs (AMD EPYC, Intel Xeon).", "CCSD(T) of a molecule or a capped cluster in a triple-zeta basis, with MP2 in a quadruple-zeta one, in our DFT code, 2 runs (3 to 14 atoms): 19 to 52 s each on 8 vCPUs (Intel Xeon).", "CCSD(T) of a molecule or a capped cluster in a triple-zeta basis, with MP2 in a quadruple-zeta one, in our DFT code, 3 runs (17 atoms): 59 to 105 s each on 16 vCPUs (AMD EPYC)."]}